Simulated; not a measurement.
{"formula": "MgNi2Fe3Sb(PO4)6", "space_group": "P1", "property": "magnetic ground state among collinear orders", "method": {"name": "r²SCAN+U (U = 2.4 eV on Ni and 2.5 eV on Fe)", "program": "dft", "known_error": "On oxides and halides with a U in our tests, it told rightly whether a magnet has a net moment or is an antiferromagnet in 158 of 184, missed measured ordered moments by 0.3 μB on average, and gave an order to 10 of 11 that really have none. Its competing phases and elements may have used any of our builds. Put on one zero, their energies agreed within 0.13 meV per atom in nine of ten, but about one magnetic run in fifty ended in another state."}, "notes": ["The moments are spins alone, and a site's is that within a sphere whose radius is about 0.4 of its atom's shortest bond.", "A label such as Ni1 counts that element's sites, in the structure's order.", "The values with spin–orbit coupling rest on a further run, with no atom moved and the spins started along c. All the others leave it out.", "In our tests on oxides, the gap in r²SCAN with a U missed measured ones by 0.5 eV on average, and was about as often too wide as too narrow."], "caution": "Some of these results are doubtful; see the notes after them.", "values": {"magnetic_order": "ferrimagnetic", "kind_of_order_is_decided_in_this_method": false, "net_moment_μB_per_formula_unit": 1.0, "magnetisation_T": 0.026, "site_moments_μB": {"Ni1": -1.74, "Ni2": -1.75, "Fe1": -3.38, "Fe2": 3.38, "Fe3": 4.02, "O3": -0.04, "O4": 0.08, "O8": -0.03, "O10": 0.03, "O13": -0.03, "O16": 0.04, "O18": 0.07, "O20": 0.03, "O23": 0.07, "O24": 0.04}, "with_spin_orbit": {"sizes_of_spin_moments_μB": {"Ni": 1.74, "Fe": {"from": 3.38, "to": 4.02}}, "net_spin_moment_μB_per_formula_unit": 1.0}, "without_it_on_the_same_k_points": {"sizes_of_spin_moments_μB": {"Ni": 1.75, "Fe": {"from": 3.38, "to": 4.02}}, "net_spin_moment_μB_per_formula_unit": 1.0}, "list_of_orders": [{"order": "spins opposed in none of the Fe3–Ni2 pairs at 2.89 Å, none of the Fe1–Ni1 pairs at 2.96 Å, none of the Fe2–Ni2 pairs at 3.07 Å, none of the Fe1–Fe2 pairs at 4.12 Å and all of the Fe2–Ni1 pairs at 4.94 Å", "energy_meV_per_magnetic_atom": -4.3}, {"order": "the ground state's order (spins opposed in all of the Fe3–Ni2 pairs at 2.89 Å, none of the Fe1–Ni1 pairs at 2.96 Å, all of the Fe2–Ni2 pairs at 3.07 Å, all of the Fe1–Fe2 pairs at 4.12 Å and all of the Fe2–Ni1 pairs at 4.94 Å)", "energy_meV_per_magnetic_atom": -3.8}, {"order": "spins opposed in none of the Fe3–Ni2 pairs at 2.89 Å, none of the Fe1–Ni1 pairs at 2.96 Å, all of the Fe2–Ni2 pairs at 3.07 Å, all of the Fe1–Fe2 pairs at 4.12 Å and none of the Fe2–Ni1 pairs at 4.94 Å", "energy_meV_per_magnetic_atom": -3.7}, {"order": "Fe opposed to Ni (spins opposed in all of the Fe3–Ni2 pairs at 2.89 Å, all of the Fe1–Ni1 pairs at 2.96 Å, all of the Fe2–Ni2 pairs at 3.07 Å, none of the Fe1–Fe2 pairs at 4.12 Å and all of the Fe2–Ni1 pairs at 4.94 Å)", "energy_meV_per_magnetic_atom": -0.9}, {"order": "parallel spins", "energy_meV_per_magnetic_atom": 0}]}, "structure": {"cell": {"a": 8.362, "b": 8.495, "c": 8.536, "alpha": 61.89, "beta": 61.95, "gamma": 62.15}, "sites": [["Mg", "1a", -0.0002, -0.0014, 0.0019], ["Ni", "1a", 0.2689, 0.8608, 0.6383], ["Ni", "1a", 0.7464, 0.3703, 0.1421], ["Fe", "1a", 0.4093, 0.0125, 0.7813], ["Fe", "1a", 0.5955, 0.2231, 0.9894], ["Fe", "1a", 0.9019, 0.4961, 0.2855], ["Sb", "1a", 0.1113, 0.7118, 0.5035], ["P", "1a", 0.0004, 0.313, 0.6865], ["P", "1a", 0.1881, 0.1062, 0.1868], ["P", "1a", 0.2979, 0.5992, 0.0984], ["P", "1a", 0.5094, 0.4085, 0.5813], ["P", "1a", 0.715, 0.8998, 0.3906], ["P", "1a", 0.8152, 0.8061, 0.8976], ["O", "1a", 0.0149, 0.7868, 0.7289], ["O", "1a", 0.0692, 0.4701, 0.6545], ["O", "1a", 0.1519, 0.1134, 0.7088], ["O", "1a", 0.1605, 0.5016, 0.1517], ["O", "1a", 0.1819, 0.9458, 0.3874], ["O", "1a", 0.1927, 0.0367, 0.049], ["O", "1a", 0.2374, 0.6754, 0.2608], ["O", "1a", 0.27, 0.7747, 0.9218], ["O", "1a", 0.3472, 0.6142, 0.5654], ["O", "1a", 0.3638, 0.1502, 0.1323], ["O", "1a", 0.4286, 0.2671, 0.6143], ["O", "1a", 0.503, 0.4703, 0.0732], ["O", "1a", 0.516, 0.9174, 0.5341], ["O", "1a", 0.5736, 0.38, 0.7315], ["O", "1a", 0.6481, 0.865, 0.8393], ["O", "1a", 0.6577, 0.4378, 0.3821], ["O", "1a", 0.7357, 0.0841, 0.2262], ["O", "1a", 0.7887, 0.7436, 0.3117], ["O", "1a", 0.8157, 0.9518, 0.9533], ["O", "1a", 0.834, 0.6087, 0.0444], ["O", "1a", 0.8558, 0.2886, 0.8882], ["O", "1a", 0.8565, 0.8539, 0.4891], ["O", "1a", 0.933, 0.3628, 0.5307], ["O", "1a", 0.9947, 0.2618, 0.2176]], "relaxed_in": "r²SCAN+U (U = 2.4 eV on Ni and 2.5 eV on Fe)", "starting_structure": "a calculated one from the Materials Project"}, "ground_state": {"method": "r²SCAN+U", "program": "dft", "energy_above_hull_meV_per_atom": 76}, "notes_on_the_results": {"notes": ["By their coarse meshes of k-points, the list's energies can be several meV off.", "The magnetic order is undecided, since the lowest states are too close to rank with confidence. One of them has opposed spins and no net moment, and the values are for another. Spins are opposed in all of the Fe3–Ni2 pairs at 2.89 Å and in none of the Fe1–Ni1 pairs at 2.96 Å.", "No state is clearly lower than this one, of those found from 42 collinear starts. The list's distances and energies, per Ni or Fe atom, are from rougher runs with fewer k-points, on the structure relaxed from parallel spins. With the full k-points, and relaxed only where that promised a gain, this state lies 3.8 meV per Ni or Fe atom below parallel spins. Relaxing this order promised next to no gain, so its structure is the one to which the parallel start relaxed. The list leaves out further states, from −3.6 up.", "The electrons with a U may settle in several states, and this is the lowest that a search found in this cell."]}}